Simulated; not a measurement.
{"material": "amorphous SiO₂/largely crystalline HfO₂ with an oxide layer of 75% Dy and 25% Sc", "family": "dipole layers between amorphous silica and largely crystalline hafnia", "design": {"dopant": "Sc", "codopant": "Dy", "share": 75}, "added_cations_1e14_per_cm2": {"Dy": 5.44, "Sc": 1.81}, "method": "Learned potentials made this structure. NEP89 quenched the two films, and PET-MAD relaxed them, and then, with every mass set to 25 u, melted the middle of the stack at 5000 K, held it at 3200 K for 4.5 ps, cooled it to 1400 K in 9 ps and then to 100 K, and relaxed it. r²SCAN in our DFT code at 500 eV (PAW, Γ point, dipole correction) then relaxed it for up to 12 steps, towards 0.12 eV/Å. Atoms tagged 0 stayed where the potentials put them, and those tagged 2 moved as one body. The undoped stacks' and crystalline oxides' values were calculated beforehand in our DFT code, with the same PAW files. A threshold shift is the vacuum step of a blank, which is the same stack with a layer of HfO₂, less this stack's. The learned potential is poor for open 4f shells, so it melted Y in place of Dy, and only the DFT relaxation tells the two apart. There Dy is trivalent, with its 4f electrons held in the core, so their levels are left out of the gap.", "check_against_measurements": "This method missed its check: for six elements, differences between mean shifts were 0.32 V off, where 0.25 was allowed and predicting no change gives 0.44. That supports a large change's direction, and not its size. The other quantities are unchecked. Measured with Dy alone, in other stacks: about −0.25 V from a 1 nm cap, of which an unknown share reached the interface (Van Elshocht et al., Journal of Vacuum Science and Technology B 27, 209, 2009). Measured with Sc alone, in other stacks: −0.05 V for a whole film of its oxide, with fixed charge taken out (Adachi et al., ECS Transactions 11(4), 157, 2007).", "limits": "There is no silicon channel, gate metal or fixed charge, and the layer was put at the interface by hand. The potentials have no explicit long-range electrostatics. PET-MAD's energies favour large dipoles more than r²SCAN's do, so it probably exaggerates differences between layers. The slab's free faces can set its gap. The melt's height is fixed by an assumed volume for each oxide, which the added thickness mostly repeats.", "note": "This is one small glass. Its step scatters from glass to glass by 0.6 to 1.2 V, depending on the layer, so only the mean of many is a prediction. A state's shares are as our DFT code divides it among the atoms, and another division would give other shares.", "caution": "Some of these results are doubtful; see the notes after them.", "zero_of_the_shifts": "The blank only adds HfO₂ to HfO₂, which should shift nothing, yet its vacuum step lies 0.26 ± 0.05 V from that of the stack with no layer, for an unknown cause. So the zero of these shifts is unsure by about that much, and those from the blank were mostly more negative than the measured ones.", "threshold_shift_of_all_cells_V": {"mean": -0.432, "standard_error": 0.078, "cells": 127, "mean_from_the_stack_with_no_layer": -0.169}, "r2SCAN": {"vacuum_step_hafnia_less_silica_eV": -0.923, "slab_gap_eV": 4.125, "highest_filled_state_shares": {"O": 0.93, "Si": 0.0, "Hf": 0.02, "Dy": 0.04, "Sc": 0.0}, "lowest_empty_state_shares": {"O": 0.39, "Si": 0.0, "Hf": 0.61, "Dy": 0.0, "Sc": 0.0}, "threshold_shift_V": -1.076, "largest_force_left_eV_per_angstrom": 2.114, "dopants": {"Dy": {"effective_coordination_number": 5.2, "oxygen_bond_angstrom": 2.249, "share_of_its_oxygens_on_Si": 0.3, "share_of_its_oxygens_on_Hf": 0.57}, "Sc": {"effective_coordination_number": 5.4, "oxygen_bond_angstrom": 2.066, "share_of_its_oxygens_on_Si": 0.0, "share_of_its_oxygens_on_Hf": 0.83}}, "Si_O_Si_bridges": 47, "oxygens_on_one_Si": 3, "O_O_bonds": 0}, "HSE06_on_that_structure": {"vacuum_step_hafnia_less_silica_eV": -1.032, "slab_gap_eV": 5.141}, "structure_from_the_learned_potentials": {"cell_angstrom": [10.5, 10.5, 29.0], "elements": "O O O O Si O O Si O O O Si O O Si O O Si O O O O O O O O O O Si O Si O Si O O Si O Si O O O O Si O Si O O Si O O Si Si Si O O Si O O O O O Si Si O Si Si O Si Si Si O O O O O O O O O O O Hf Hf O Hf Hf O O O O O O O O O O O O O Hf O Hf O Hf O O O Hf O O O O Hf O O O O O Hf O Hf O Hf Hf Hf Hf Hf Hf Hf Hf O O O Hf Hf O O Hf O O O Hf O Hf O O O O Dy O Dy Dy O O Dy O Sc O Sc O O O Dy Dy", "tags": "10111101010011110011001101001001100010001001010101010111000000010100100111211111222121211122212122222212121112221111221211211111212212222222111211111111111111111111", "positions_angstrom": [[1.346, 1.969, 9.828], [8.316, 8.392, 5.381], [4.969, 4.038, 11.688], [1.428, 0.471, 12.0], [1.487, 2.006, 11.447], [8.831, 4.888, 12.213], [6.318, 6.711, 5.202], [4.443, 2.472, 11.429], [1.421, 1.264, 5.456], [6.109, 10.461, 10.546], [6.534, 1.057, 5.881], [5.37, 5.598, 5.894], [3.886, 9.532, 10.085], [4.442, 5.102, 9.463], [8.531, 9.012, 11.488], [0.368, 3.03, 11.989], [9.181, 1.003, 5.522], [1.27, 0.757, 8.753], [8.27, 2.418, 11.968], [7.713, 10.105, 12.358], [0.269, 9.429, 5.657], [5.67, 9.144, 5.689], [8.177, 7.529, 12.079], [3.146, 7.351, 9.073], [2.613, 5.385, 7.497], [6.673, 5.714, 10.988], [7.86, 4.992, 8.058], [8.038, 2.604, 7.239], [5.084, 5.499, 10.882], [3.978, 0.631, 5.657], [2.709, 4.539, 6.113], [9.096, 6.22, 9.963], [3.411, 8.042, 10.519], [3.137, 3.019, 6.41], [5.168, 0.045, 7.954], [8.206, 8.943, 8.281], [1.075, 9.905, 9.615], [0.126, 0.5, 6.04], [1.202, 4.577, 5.521], [2.591, 0.856, 7.826], [2.93, 2.532, 11.988], [9.595, 8.329, 7.703], [6.825, 8.054, 5.964], [4.353, 6.917, 11.319], [2.78, 1.459, 6.325], [4.398, 1.738, 9.97], [8.992, 4.563, 5.719], [8.212, 6.128, 11.318], [10.44, 6.802, 5.728], [5.542, 1.678, 12.373], [10.389, 5.257, 6.201], [1.061, 9.584, 11.215], [3.793, 6.082, 8.338], [5.198, 9.688, 13.132], [9.435, 3.681, 9.879], [6.139, 0.05, 12.193], [3.939, 5.173, 5.225], [8.042, 10.459, 7.716], [7.034, 8.044, 7.592], [0.086, 0.824, 7.652], [4.993, 6.322, 7.295], [9.786, 8.22, 6.087], [7.77, 4.099, 6.709], [8.229, 8.974, 9.888], [9.235, 4.966, 8.928], [4.877, 0.2, 9.541], [6.305, 4.276, 6.05], [5.329, 0.082, 6.331], [9.366, 3.426, 11.492], [7.97, 1.132, 6.604], [10.423, 5.112, 7.836], [2.097, 8.341, 11.424], [2.07, 7.072, 19.729], [9.878, 3.612, 20.102], [5.776, 7.102, 23.744], [10.01, 7.11, 20.167], [4.934, 7.071, 20.005], [4.568, 3.625, 20.104], [4.499, 1.852, 18.261], [7.075, 0.251, 19.674], [8.538, 1.851, 21.981], [1.818, 8.848, 23.37], [4.405, 0.099, 22.271], [0.338, 0.162, 15.798], [9.652, 3.601, 22.27], [5.894, 5.174, 19.724], [5.816, 5.346, 21.788], [7.398, 7.01, 16.122], [4.618, 0.126, 20.152], [7.29, 5.534, 18.294], [8.218, 7.097, 23.796], [2.966, 0.099, 23.794], [3.289, 5.349, 21.982], [6.911, 2.524, 17.877], [0.525, 7.101, 23.742], [1.909, 1.807, 17.854], [5.776, 3.598, 23.745], [0.568, 8.847, 21.785], [2.966, 3.598, 23.798], [1.818, 5.348, 23.37], [8.217, 0.098, 23.794], [7.07, 8.848, 23.371], [7.207, 1.924, 14.696], [1.818, 1.846, 23.37], [4.579, 8.9, 18.201], [0.566, 5.349, 21.784], [9.993, 8.815, 17.996], [0.793, 8.743, 19.648], [4.63, 5.224, 18.102], [3.289, 1.85, 21.981], [8.54, 8.848, 21.981], [8.538, 5.35, 21.98], [8.655, 7.079, 17.573], [7.949, 0.105, 16.676], [3.493, 3.221, 16.228], [9.88, 5.404, 18.179], [8.217, 3.6, 23.797], [5.816, 1.841, 21.788], [3.501, 7.09, 18.143], [0.566, 1.84, 21.786], [0.816, 8.77, 16.107], [7.156, 3.609, 20.094], [7.069, 1.847, 23.372], [5.882, 9.004, 19.695], [3.224, 3.549, 18.197], [0.783, 5.394, 19.654], [0.682, 1.772, 19.578], [8.527, 3.69, 18.472], [4.403, 3.6, 22.274], [5.95, 1.949, 19.659], [2.966, 7.098, 23.795], [5.817, 8.846, 21.788], [1.874, 0.014, 19.691], [9.655, 0.1, 22.269], [7.069, 5.348, 23.372], [3.289, 8.849, 21.981], [0.526, 3.601, 23.74], [4.404, 7.101, 22.271], [5.776, 0.1, 23.744], [0.525, 0.099, 23.742], [9.92, 0.005, 20.143], [8.596, 10.319, 18.43], [1.834, 3.56, 19.723], [9.654, 7.099, 22.269], [4.324, 7.061, 16.253], [10.11, 9.176, 11.732], [2.083, 8.664, 17.692], [8.922, 3.824, 16.476], [2.078, 1.618, 15.62], [5.921, 4.288, 15.108], [9.134, 1.713, 15.758], [5.563, 2.154, 16.166], [10.224, 7.052, 16.037], [2.224, 8.704, 14.783], [6.897, 3.444, 13.349], [9.581, 1.768, 18.235], [5.919, 5.76, 16.384], [0.55, 2.992, 15.138], [3.383, 0.114, 18.343], [7.545, 8.402, 18.736], [2.01, 5.319, 17.778], [3.99, 0.363, 16.052], [0.321, 4.874, 16.168], [4.281, 8.966, 15.044]]}, "structure_after_r2SCAN": {"cell_angstrom": [10.5, 10.5, 29.0], "elements": "O O O O Si O O Si O O O Si O O Si O O Si O O O O O O O O O O Si O Si O Si O O Si O Si O O O O Si O Si O O Si O O Si Si Si O O Si O O O O O Si Si O Si Si O Si Si Si O O O O O O O O O O O Hf Hf O Hf Hf O O O O O O O O O O O O O Hf O Hf O Hf O O O Hf O O O O Hf O O O O O Hf O Hf O Hf Hf Hf Hf Hf Hf Hf Hf O O O Hf Hf O O Hf O O O Hf O Hf O O O O Dy O Dy Dy O O Dy O Sc O Sc O O O Dy Dy", "tags": "10111101010011110011001101001001100010001001010101010111000000010100100111211111222121211122212122222212121112221111221211211111212212222222111211111111111111111111", "positions_angstrom": [[1.184, 1.988, 9.782], [8.316, 8.392, 5.381], [5.022, 4.048, 11.641], [1.439, 0.494, 11.906], [1.384, 2.074, 11.385], [8.662, 4.708, 12.139], [6.318, 6.711, 5.202], [4.324, 2.54, 11.303], [1.421, 1.264, 5.456], [6.178, 10.592, 10.638], [6.534, 1.057, 5.881], [5.37, 5.598, 5.894], [4.004, 9.538, 10.043], [4.43, 5.102, 9.459], [8.583, 8.855, 11.467], [0.205, 3.033, 11.95], [9.181, 1.003, 5.522], [1.27, 0.757, 8.753], [8.181, 2.194, 11.957], [7.74, 9.839, 12.36], [0.269, 9.429, 5.657], [5.67, 9.144, 5.689], [8.335, 7.387, 12.136], [3.194, 7.362, 9.086], [2.613, 5.385, 7.497], [6.689, 5.797, 10.855], [7.86, 4.992, 8.058], [8.038, 2.604, 7.239], [5.118, 5.505, 10.853], [3.978, 0.631, 5.657], [2.709, 4.539, 6.113], [9.177, 6.171, 9.997], [3.525, 8.081, 10.512], [3.137, 3.019, 6.41], [5.168, 0.045, 7.954], [8.206, 8.943, 8.281], [1.144, 9.869, 9.56], [0.126, 0.5, 6.04], [1.202, 4.577, 5.521], [2.591, 0.856, 7.826], [2.783, 2.786, 11.728], [9.595, 8.329, 7.703], [6.825, 8.054, 5.964], [4.386, 6.908, 11.35], [2.78, 1.459, 6.325], [4.368, 1.784, 9.855], [8.992, 4.563, 5.719], [8.222, 6.043, 11.308], [10.44, 6.802, 5.728], [5.169, 1.64, 12.296], [10.389, 5.257, 6.201], [1.11, 9.546, 11.143], [3.793, 6.082, 8.338], [4.982, 9.56, 12.966], [9.279, 3.595, 9.793], [6.14, 0.062, 12.39], [3.939, 5.173, 5.225], [8.042, 10.459, 7.716], [7.034, 8.044, 7.592], [0.086, 0.824, 7.652], [4.993, 6.322, 7.295], [9.786, 8.22, 6.087], [7.77, 4.099, 6.709], [8.218, 8.864, 9.88], [9.235, 4.966, 8.928], [4.991, 0.25, 9.584], [6.305, 4.276, 6.05], [5.329, 0.082, 6.331], [9.173, 3.28, 11.381], [7.97, 1.132, 6.604], [10.423, 5.112, 7.836], [2.208, 8.385, 11.413], [1.245, 5.838, 18.788], [9.048, 2.386, 19.04], [4.986, 5.868, 22.716], [9.174, 5.859, 19.119], [4.122, 5.865, 18.992], [3.808, 2.394, 19.114], [3.736, 0.702, 17.281], [6.302, -1.014, 18.597], [7.748, 0.616, 20.953], [1.028, 7.613, 22.342], [3.614, -1.136, 21.243], [-0.408, -1.122, 14.872], [8.862, 2.366, 21.242], [5.105, 3.942, 18.738], [5.026, 4.111, 20.76], [6.735, 5.566, 14.916], [3.857, -1.101, 19.13], [6.477, 4.373, 17.277], [7.428, 5.862, 22.768], [2.176, -1.136, 22.766], [2.499, 4.114, 20.954], [6.184, 1.189, 16.826], [-0.265, 5.866, 22.714], [1.151, 0.56, 16.943], [4.986, 2.364, 22.717], [-0.222, 7.612, 20.757], [2.176, 2.364, 22.77], [1.028, 4.114, 22.342], [7.427, -1.137, 22.766], [6.28, 7.613, 22.343], [6.502, 0.961, 13.884], [1.028, 0.612, 22.342], [3.794, 7.7, 17.166], [-0.224, 4.114, 20.756], [9.196, 7.527, 16.953], [-0.022, 7.53, 18.637], [3.775, 4.035, 17.187], [2.499, 0.615, 20.953], [7.75, 7.613, 20.953], [7.748, 4.115, 20.952], [7.919, 5.802, 16.467], [7.198, -1.214, 15.574], [2.599, 2.009, 15.25], [9.09, 4.13, 17.093], [7.427, 2.365, 22.77], [5.026, 0.606, 20.76], [2.66, 5.888, 17.241], [-0.224, 0.605, 20.758], [0.11, 7.519, 15.122], [6.39, 2.388, 19.001], [6.279, 0.612, 22.344], [5.11, 7.771, 18.645], [2.419, 2.319, 17.23], [-0.049, 4.165, 18.643], [-0.135, 0.543, 18.556], [7.714, 2.429, 17.366], [3.613, 2.365, 21.246], [5.206, 0.704, 18.64], [2.176, 5.864, 22.767], [5.027, 7.612, 20.76], [1.058, -1.213, 18.755], [8.864, -1.135, 21.241], [6.279, 4.114, 22.344], [2.499, 7.614, 20.953], [-0.264, 2.366, 22.712], [3.614, 5.866, 21.243], [4.986, -1.135, 22.716], [-0.265, -1.136, 22.714], [9.097, -1.218, 19.082], [7.804, 9.054, 17.342], [1.021, 2.35, 18.734], [8.864, 5.865, 21.241], [3.515, 5.921, 15.343], [10.169, 9.124, 11.653], [1.266, 7.449, 16.788], [8.037, 2.738, 15.249], [1.309, 0.306, 14.667], [5.107, 3.116, 14.679], [8.437, 0.417, 14.731], [4.673, 0.95, 15.166], [9.528, 5.786, 14.991], [1.675, 7.635, 13.988], [6.731, 3.168, 13.329], [8.808, 0.576, 17.13], [5.073, 4.697, 15.643], [-0.221, 1.673, 14.298], [2.579, -1.055, 17.418], [6.723, 7.142, 17.576], [1.209, 4.131, 16.799], [3.154, -0.808, 15.322], [-0.349, 3.635, 15.138], [3.724, 7.912, 14.335]]}, "notes_on_the_results": {"known_limit": "Where our DFT code holds a lanthanide's 4f shell in the core, it uses pslibrary's PAW files with an added f projector. That projector was set by agreement with VASP, so a repeat in VASP isn't wholly independent. "}, "run_times": ["melt and quench of 2 cells with the learned potential PET-MAD, 64 runs (164 atoms): 2,870 to 5,125 s each on 4 vCPUs (AMD EPYC).", "r²SCAN relaxation in our DFT code, 128 runs (164 atoms): 122 to 1,159 s each on 16 vCPUs (AMD EPYC, Intel Xeon).", "HSE06 single point in our DFT code, 4 runs (164 atoms): 461 to 818 s each on 16 vCPUs (AMD EPYC, Intel Xeon)."]}